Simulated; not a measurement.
{"formula": "Se", "space_group": "C222_1", "property": "effective masses", "method": {"name": "r²SCAN+rVV10 without spin–orbit coupling or phonons, as the bare bands' conductivity masses, averaged over each edge's carriers at 300 K", "program": "The DFT code and BoltzTraP2 26.3.1", "known_error": "In our tests against HSE06 with spin–orbit coupling, r²SCAN's mean masses were 8% off for the electrons of 12 semiconductors and 13% off for the holes of nine, which were mostly too light."}, "notes": ["A carrier's mass is the harmonic mean over directions.", "The distance to the next band is the least at one k-point, among the states within 0.1 eV of the edge.", "Coordinates of k are in the reciprocal axes of the conventional cell.", "The remaining notes are on the crystal's structure and ground state.", "The gap in r²SCAN+rVV10 is typically 20 to 30% too narrow, by our tests."], "caution": "The crystal's structure or ground state is in some doubt; see the notes after the results.", "values": {"electron_mass_mₑ": 0.9, "electron_masses_by_direction_mₑ": {"along c": 0.78, "along a": 0.8, "along b": 1.2}, "electron_density_of_states_mass_mₑ": 2.3, "effective_density_of_conduction_states_at_300_K_per_cm3": 8.6e+19, "conduction_bottom_at": "near k = (0.43, 0.43, 0)", "distance_to_the_next_conduction_band_eV": 0.04, "hole_mass_mₑ": 0.99, "hole_masses_by_direction_mₑ": {"along c": 0.89, "along a": 0.94, "along b": 1.2}, "hole_density_of_states_mass_mₑ": 2.2, "effective_density_of_valence_states_at_300_K_per_cm3": 8.1e+19, "valence_top_at": "near k = (0, 1, 0.45)", "distance_to_the_next_valence_band_eV": 0.0}, "measured": ["Measured on Se (trigonal, P3121): hole mass 1.4 m_e (density-of-states)."], "structure": {"cell": {"a": 5.477, "b": 8.502, "c": 5.02}, "sites": [["Se", "8c", 0.1933, 0.1049, 0.1689]], "relaxed_in": "r²SCAN+rVV10", "starting_structure": "a calculated one from the Alexandria database"}, "ground_state": {"method": "r²SCAN+rVV10", "program": "dft", "energy_above_hull_meV_per_atom": 39, "magnetic_order": "none"}, "notes_on_the_results": {"notes": ["The remaining notes are on the crystal's structure and ground state.", "The crystal's relaxation began in space group P2_1 with 4 atoms in the primitive cell, and ended within 0.03 Å of the higher symmetry of space group C222_1.", "Another structure of this formula, a measured one (COD 9008579) in space group P3_221, lies 39 meV per atom below the crystal."]}, "run_times": {"this_property": ["r²SCAN+rVV10 single point with band energies, 7 runs (4 atoms, 72 k-points): from 6 s (bands at 2 k-points) to 23 s (bands at 270 k-points) on 4 vCPUs (AMD EPYC), summing to 97 s.", "BoltzTraP2, band interpolation and Boltzmann transport (4 atoms, 4 bands, 613 irreducible k-points): 37 s on 4 vCPUs (Intel Xeon).", "Together these used 8.9 vCPU-minutes."]}}